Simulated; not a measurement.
{"series": "Ions by the loss of X from Zr(NMe2)X3, in the gas", "what_changes": "the ligand X", "about": "These values are gathered from the members' own records, and the series may have further members that aren't given here. A pair of members is compared in the methods that have both. The methods disagree on it if two put it in opposite orders, each by more than any stated margin, and it's otherwise too close to tell if one is within that margin. Signs are counted likewise. A percentage is null where the mean size is within the margin. Agreement between methods doesn't show that they're right.", "quantities": [{"quantity": "the threshold at 0 K of dissociative attachment, with the electron on what is lost, in eV", "methods_and_checks": ["A threshold is the least energy that an electron has to bring for the parts at rest, with no barrier or resonance calculated, and a negative one means that the step gives out energy. Single points in PySCF, in a triple-zeta basis with diffuse functions (quadruple zeta for CCSD(T)), on ωB97X-D3(BJ) structures, with a shared spin–orbit shift and, unless the value is vertical, zero-point energy. A member may never have been made. Each ion has the lowest form that any start reached. Other isomers weren't searched for, and may lie lower. Thresholds of attachment aren't checked against measurements."], "members": [{"member": "e⁻ + ZrF3(NMe2) → ZrF2(NMe2) + F⁻ (X = F)", "ωB97M-V": 3.33, "PBE0-D3(BJ)": 3.28, "r²SCAN-D4": 3.32, "B2GP-PLYP-D3(BJ)": 3.29, "CCSD(T)": 3.33}, {"member": "e⁻ + ZrCl3(NMe2) → ZrCl2(NMe2) + Cl⁻ (X = Cl)", "ωB97M-V": 1.41, "PBE0-D3(BJ)": 1.44, "r²SCAN-D4": 1.45, "B2GP-PLYP-D3(BJ)": 1.55, "CCSD(T)": 1.48}, {"member": "e⁻ + Zr(NH2)3(NMe2) → Zr(NH2)2(NMe2) + NH2⁻ (X = NH2, amido)", "ωB97M-V": 3.59, "PBE0-D3(BJ)": 3.53, "r²SCAN-D4": 3.46, "B2GP-PLYP-D3(BJ)": 3.59, "CCSD(T)": 3.51}, {"member": "e⁻ + Zr(NMe2)(OH)3 → Zr(NMe2)(OH)2 + OH⁻ (X = OH, hydroxo)", "ωB97M-V": 3.64, "PBE0-D3(BJ)": 3.6, "r²SCAN-D4": 3.56, "B2GP-PLYP-D3(BJ)": 3.62, "CCSD(T)": 3.58}], "agreement": {"margin": 0.05, "all methods": {"on_each_member's_sign": {"agree": 4, "disagree": 0}, "on_each_pair's_order": {"agree": 5, "disagree": 0, "too_close_to_tell": 1}}, "PBE0-D3(BJ) against ωB97M-V": {"on_each_member's_sign": {"agree": 4, "disagree": 0}, "on_each_pair's_order": {"agree": 5, "disagree": 0, "too_close_to_tell": 1}, "mean_difference": -0.03, "mean_absolute_difference_as_percent_of_the_mean_size": 1.5, "mean_absolute_difference_in_changes_between_members_as_percent_of_their_mean_size": 4.0}, "r²SCAN-D4 against ωB97M-V": {"on_each_member's_sign": {"agree": 4, "disagree": 0}, "on_each_pair's_order": {"agree": 5, "disagree": 0, "too_close_to_tell": 1}, "mean_difference": -0.045, "mean_absolute_difference_as_percent_of_the_mean_size": 2.2, "mean_absolute_difference_in_changes_between_members_as_percent_of_their_mean_size": 8.3}, "B2GP-PLYP-D3(BJ) against ωB97M-V": {"on_each_member's_sign": {"agree": 4, "disagree": 0}, "on_each_pair's_order": {"agree": 5, "disagree": 0, "too_close_to_tell": 1}, "mean_difference": 0.02, "mean_absolute_difference_as_percent_of_the_mean_size": 1.7, "mean_absolute_difference_in_changes_between_members_as_percent_of_their_mean_size": 8.1}, "CCSD(T) against ωB97M-V": {"on_each_member's_sign": {"agree": 4, "disagree": 0}, "on_each_pair's_order": {"agree": 5, "disagree": 0, "too_close_to_tell": 1}, "mean_difference": -0.0175, "mean_absolute_difference_as_percent_of_the_mean_size": 1.8, "mean_absolute_difference_in_changes_between_members_as_percent_of_their_mean_size": 7.3}}}, {"quantity": "the threshold at 0 K of dissociative ionisation, in eV", "methods_and_checks": ["A threshold is the least energy that an electron has to bring for the parts at rest, with no barrier or resonance calculated, and a negative one means that the step gives out energy. Single points in PySCF, in a triple-zeta basis with diffuse functions (quadruple zeta for CCSD(T)), on ωB97X-D3(BJ) structures, with a shared spin–orbit shift and, unless the value is vertical, zero-point energy. A member may never have been made. Each ion has the lowest form that any start reached. Other isomers weren't searched for, and may lie lower. The check that follows covers only the members that are marked as within it. On 16 measured thresholds of dissociative ionisation (of halomethanes, three hydrides and three carbonyls), ωB97M-V is off by a mean of 0.25 eV (2.1%), which passes the limit of 3% that was set beforehand, as do its trends."], "members": [{"member": "e⁻ + ZrF3(NMe2) → ZrF2(NMe2)⁺ + F + 2 e⁻ (X = F)", "ωB97M-V": 13.33, "PBE0-D3(BJ)": 13.17, "r²SCAN-D4": 13.27, "B2GP-PLYP-D3(BJ)": 13.3, "CCSD(T)": 13.37}, {"member": "e⁻ + ZrCl3(NMe2) → ZrCl2(NMe2)⁺ + Cl + 2 e⁻ (X = Cl)", "ωB97M-V": 11.82, "PBE0-D3(BJ)": 11.74, "r²SCAN-D4": 11.79, "B2GP-PLYP-D3(BJ)": 11.8, "CCSD(T)": 11.82}, {"member": "e⁻ + Zr(NH2)3(NMe2) → Zr(NH2)2(NMe2)⁺ + NH2 + 2 e⁻ (X = NH2, amido)", "ωB97M-V": 9.76, "PBE0-D3(BJ)": 9.57, "r²SCAN-D4": 9.52, "B2GP-PLYP-D3(BJ)": 9.72, "CCSD(T)": 9.81}, {"member": "e⁻ + Zr(NMe2)(OH)3 → Zr(NMe2)(OH)2⁺ + OH + 2 e⁻ (X = OH, hydroxo)", "ωB97M-V": 11.2, "PBE0-D3(BJ)": 11.03, "r²SCAN-D4": 11.06, "B2GP-PLYP-D3(BJ)": 11.19, "CCSD(T)": 11.26}], "agreement": {"margin": 0.05, "all methods": {"on_each_member's_sign": {"agree": 4, "disagree": 0}, "on_each_pair's_order": {"agree": 6, "disagree": 0}}, "PBE0-D3(BJ) against ωB97M-V": {"on_each_member's_sign": {"agree": 4, "disagree": 0}, "on_each_pair's_order": {"agree": 6, "disagree": 0}, "mean_difference": -0.15, "mean_absolute_difference_as_percent_of_the_mean_size": 1.3, "mean_absolute_difference_in_changes_between_members_as_percent_of_their_mean_size": 3.0}, "r²SCAN-D4 against ωB97M-V": {"on_each_member's_sign": {"agree": 4, "disagree": 0}, "on_each_pair's_order": {"agree": 6, "disagree": 0}, "mean_difference": -0.118, "mean_absolute_difference_as_percent_of_the_mean_size": 1.0, "mean_absolute_difference_in_changes_between_members_as_percent_of_their_mean_size": 6.3}, "B2GP-PLYP-D3(BJ) against ωB97M-V": {"on_each_member's_sign": {"agree": 4, "disagree": 0}, "on_each_pair's_order": {"agree": 6, "disagree": 0}, "mean_difference": -0.025, "mean_absolute_difference_as_percent_of_the_mean_size": 0.2, "mean_absolute_difference_in_changes_between_members_as_percent_of_their_mean_size": 0.9}, "CCSD(T) against ωB97M-V": {"on_each_member's_sign": {"agree": 4, "disagree": 0}, "on_each_pair's_order": {"agree": 6, "disagree": 0}, "mean_difference": 0.0375, "mean_absolute_difference_as_percent_of_the_mean_size": 0.3, "mean_absolute_difference_in_changes_between_members_as_percent_of_their_mean_size": 1.7}}}, {"quantity": "the threshold at 0 K of dissociative attachment, with the electron on what remains, in eV", "methods_and_checks": ["A threshold is the least energy that an electron has to bring for the parts at rest, with no barrier or resonance calculated, and a negative one means that the step gives out energy. Single points in PySCF, in a triple-zeta basis with diffuse functions (quadruple zeta for CCSD(T)), on ωB97X-D3(BJ) structures, with a shared spin–orbit shift and, unless the value is vertical, zero-point energy. A member may never have been made. Each ion has the lowest form that any start reached. Other isomers weren't searched for, and may lie lower. Thresholds of attachment aren't checked against measurements."], "members": [{"member": "e⁻ + ZrF3(NMe2) → ZrF2(NMe2)⁻ + F (X = F)", "ωB97M-V": 6.09, "PBE0-D3(BJ)": 6.02, "r²SCAN-D4": 6.17, "B2GP-PLYP-D3(BJ)": 6.05, "CCSD(T)": 5.97}, {"member": "e⁻ + ZrCl3(NMe2) → ZrCl2(NMe2)⁻ + Cl (X = Cl)", "ωB97M-V": 4.17, "PBE0-D3(BJ)": 4.29, "r²SCAN-D4": 4.4, "B2GP-PLYP-D3(BJ)": 4.26, "CCSD(T)": 4.09}, {"member": "e⁻ + Zr(NH2)3(NMe2) → Zr(NH2)2(NMe2)⁻ + NH2 (X = NH2, amido)", "ωB97M-V": 4.16, "PBE0-D3(BJ)": 4.04, "r²SCAN-D4": 3.98, "B2GP-PLYP-D3(BJ)": 4.04, "CCSD(T)": 3.93}, {"member": "e⁻ + Zr(NMe2)(OH)3 → Zr(NMe2)(OH)2⁻ + OH (X = OH, hydroxo)", "ωB97M-V": 5.18, "PBE0-D3(BJ)": 5.03, "r²SCAN-D4": 5.05, "B2GP-PLYP-D3(BJ)": 5.08, "CCSD(T)": 4.99}], "agreement": {"margin": 0.05, "all methods": {"on_each_member's_sign": {"agree": 4, "disagree": 0}, "on_each_pair's_order": {"agree": 5, "disagree": 0, "too_close_to_tell": 1}}, "PBE0-D3(BJ) against ωB97M-V": {"on_each_member's_sign": {"agree": 4, "disagree": 0}, "on_each_pair's_order": {"agree": 5, "disagree": 0, "too_close_to_tell": 1}, "mean_difference": -0.055, "mean_absolute_difference_as_percent_of_the_mean_size": 2.3, "mean_absolute_difference_in_changes_between_members_as_percent_of_their_mean_size": 12.6}, "r²SCAN-D4 against ωB97M-V": {"on_each_member's_sign": {"agree": 4, "disagree": 0}, "on_each_pair's_order": {"agree": 5, "disagree": 0, "too_close_to_tell": 1}, "mean_difference": 0.0, "mean_absolute_difference_as_percent_of_the_mean_size": 3.2, "mean_absolute_difference_in_changes_between_members_as_percent_of_their_mean_size": 21.2}, "B2GP-PLYP-D3(BJ) against ωB97M-V": {"on_each_member's_sign": {"agree": 4, "disagree": 0}, "on_each_pair's_order": {"agree": 5, "disagree": 0, "too_close_to_tell": 1}, "mean_difference": -0.0425, "mean_absolute_difference_as_percent_of_the_mean_size": 1.8, "mean_absolute_difference_in_changes_between_members_as_percent_of_their_mean_size": 10.1}, "CCSD(T) against ωB97M-V": {"on_each_member's_sign": {"agree": 4, "disagree": 0}, "on_each_pair's_order": {"agree": 5, "disagree": 0, "too_close_to_tell": 1}, "mean_difference": -0.155, "mean_absolute_difference_as_percent_of_the_mean_size": 3.2, "mean_absolute_difference_in_changes_between_members_as_percent_of_their_mean_size": 7.6}}}]}